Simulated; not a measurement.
{"material": "amorphous Si₀.₇Mg₀.₃O₁.₇ on SiGe", "family": "amorphous insulators on silicon, germanium and other cubic channels", "design": {"channel": "SiGe", "host": "Si", "guest": "Mg", "share": 0.3, "nitrogen": 0}, "what": "one periodic stack of amorphous Si₀.₇Mg₀.₃O₁.₇ and SiGe(001), with two interfaces", "formula": "Mg15Ge44O101Si79", "method": "A stack is periodic, with two abrupt interfaces on SiGe(001), and has no native oxide, interlayer, hydrogen or fixed charge. The insulator has just enough extra anions to take the electrons of the faces' cut bonds. The channel is an unstrained, ordered cell of eight atoms, and not a random alloy. The insulator was melted and quenched between the faces by the learned potential PET-MAD, with every mass set to 25 u, under restraints that keep the channel whole, its back bonds free of anions, the anions apart and the film unpolarised. Then r²SCAN relaxed it for up to about eight steps at one k-point, with the channel's inner planes held, and lined up the two sides by the potentials at their atoms. The insulator's edges are medians over 6 cells of the glass alone, which PET-MAD quenched and r²SCAN relaxed. They are from PBE0 with 1/ε∞ of exact exchange, in one snapshot of PET-MAD's zero-point and 300 K vibrations. The channel's edges are HSE06's at r²SCAN's lattice, with the valence edge raised as spin–orbit coupling raises r²SCAN's. The code is our DFT code, but for the channel's lattice and spin–orbit shift and the glass's ε∞, which are VASP's.", "check_against_measurements": {"summary": "This method failed its check, against internal photoemission from one group on 12 channels and photoemission from seven groups on silicon. Between channels, a change in the insulator's conduction edge over the channel's valence edge was 0.68 eV off (root mean square), where 0.5 was allowed and predicting no change gives 0.70. A change of insulator was 0.69 eV off for electrons, against 0.64, and 0.87 for holes, against 0.92. Without silica, both were about twice as far off as predicting no change. Against internal photoemission, the conduction edges of insulators other than silica lay 0.5 eV too low on silicon, on average, and 0.5 eV too high on germanium. Barriers for holes were 0.7 eV too high on average, and Al₂O₃'s and HfO₂'s on silicon 0.9 to 2.3 eV too high. Nine of the alloy channels weren't compared, SiGe among them. The channel's gap, which the barrier for electrons subtracts, is unchecked, as are the density, the permittivity and the bonds.", "properties": {}}, "caveats": ["The potential feels no long-range field, and it sets where the ions near the interface end up, and so the interface's dipole. Melting eight pairs again in r²SCAN moved their mean barriers by up to 0.7 eV, and the standard errors leave that out.", "A stack has a gap if r²SCAN gives it over 0.3 eV at its one k-point. The others are averaged in, and the mean is unsound if they are the majority.", "By our own rule, a cell is partly crystallised if its cations' strongest Bragg peak is over half a perfect crystal's. Glassy ones have 0.15 to 0.4 of it, and some lie between.", "The hybrid's gaps of these glasses can miss those of real films by about 2 eV either way. Silica's is 9.9 eV against a measured 8.9 (Afanas'ev and Stesmans, 2000)."], "this_stack": {"electron_barrier_ev": 3.212, "hole_barrier_ev": 4.351, "r2scan_gap_at_one_k_point_ev": 1.039}, "mean_of_all_stacks": {"electron_barrier_ev": 2.66, "hole_barrier_ev": 4.903, "percent_with_a_gap": 100.0}, "partly_crystallised": false, "strongest_bragg_peak_of_the_cations": 0.16, "mean_atom_of_the_channel_faces": {"bonds_to_insulator_anions": 2.125, "bonds_to_insulator_cations": 0.0, "bonds_along_the_face": 0.0, "share_with_under_four_bonds": 0.0}, "largest_force_left_ev_angstrom": 0.111, "quench_ps": 13.8, "structure_from_learned_potential": {"lattice_angstrom": [[11.106, 0.0, 0.0], [0.0, 11.106, 0.0], [0.0, 0.0, 32.183]], "sites_fractional": [["Si", 0.9729, 0.9871, 0.4384], ["Ge", 0.2639, 0.2604, 0.4332], ["Si", 0.995, 0.4713, 0.4277], ["Ge", 0.2656, 0.7713, 0.4301], ["Si", 0.4762, 0.9758, 0.4299], ["Ge", 0.7806, 0.2731, 0.4273], ["Si", 0.5358, 0.5584, 0.4342], ["Ge", 0.7786, 0.7594, 0.4363], ["Si", 0.1293, 0.3689, 0.3859], ["Ge", 0.3805, 0.1232, 0.3884], ["Si", 0.1154, 0.8854, 0.3922], ["Ge", 0.3818, 0.6279, 0.3886], ["Si", 0.6244, 0.3925, 0.3929], ["Ge", 0.8852, 0.1218, 0.3876], ["Si", 0.6318, 0.8751, 0.3918], ["Ge", 0.889, 0.6224, 0.3893], ["Si", 0.0062, 0.2468, 0.3443], ["Ge", 0.2446, 0.0029, 0.3463], ["Si", 0.0065, 0.7535, 0.3467], ["Ge", 0.2503, 0.5028, 0.3456], ["Si", 0.5067, 0.2563, 0.348], ["Ge", 0.7465, 0.0028, 0.3461], ["Si", 0.5087, 0.7535, 0.3461], ["Ge", 0.7494, 0.5054, 0.3461], ["Si", 0.1223, 0.125, 0.302], ["Ge", 0.3778, 0.375, 0.302], ["Si", 0.1223, 0.625, 0.302], ["Ge", 0.3778, 0.875, 0.302], ["Si", 0.6223, 0.125, 0.302], ["Ge", 0.8778, 0.375, 0.302], ["Si", 0.6223, 0.625, 0.302], ["Ge", 0.8778, 0.875, 0.302], ["Si", 0.0027, 0.0, 0.2588], ["Ge", 0.2472, 0.25, 0.2588], ["Si", 0.0027, 0.5, 0.2588], ["Ge", 0.2472, 0.75, 0.2588], ["Si", 0.5027, 0.0, 0.2588], ["Ge", 0.7472, 0.25, 0.2588], ["Si", 0.5027, 0.5, 0.2588], ["Ge", 0.7472, 0.75, 0.2588], ["Si", 0.1223, 0.375, 0.2157], ["Ge", 0.3778, 0.125, 0.2157], ["Si", 0.1223, 0.875, 0.2157], ["Ge", 0.3778, 0.625, 0.2157], ["Si", 0.6223, 0.375, 0.2157], ["Ge", 0.8778, 0.125, 0.2157], ["Si", 0.6223, 0.875, 0.2157], ["Ge", 0.8778, 0.625, 0.2157], ["Si", 0.0027, 0.25, 0.1725], ["Ge", 0.2472, 0.0, 0.1725], ["Si", 0.0027, 0.75, 0.1725], ["Ge", 0.2472, 0.5, 0.1725], ["Si", 0.5027, 0.25, 0.1725], ["Ge", 0.7472, 0.0, 0.1725], ["Si", 0.5027, 0.75, 0.1725], ["Ge", 0.7472, 0.5, 0.1725], ["Si", 0.1223, 0.125, 0.1294], ["Ge", 0.3778, 0.375, 0.1294], ["Si", 0.1223, 0.625, 0.1294], ["Ge", 0.3778, 0.875, 0.1294], ["Si", 0.6223, 0.125, 0.1294], ["Ge", 0.8778, 0.375, 0.1294], ["Si", 0.6223, 0.625, 0.1294], ["Ge", 0.8778, 0.875, 0.1294], ["Si", 0.0065, 0.9983, 0.0893], ["Ge", 0.2516, 0.2467, 0.0859], ["Si", 0.0039, 0.4974, 0.0851], ["Ge", 0.2545, 0.7466, 0.0862], ["Si", 0.5072, 0.9953, 0.0848], ["Ge", 0.7532, 0.2466, 0.0854], ["Si", 0.5076, 0.4979, 0.0869], ["Ge", 0.7469, 0.7487, 0.0858], ["Si", 0.1279, 0.3723, 0.0426], ["Ge", 0.3897, 0.1261, 0.0427], ["Si", 0.1253, 0.8774, 0.0473], ["Ge", 0.3902, 0.6243, 0.0434], ["Si", 0.6267, 0.3735, 0.0436], ["Ge", 0.8987, 0.1275, 0.0458], ["Si", 0.6242, 0.8681, 0.04], ["Ge", 0.8795, 0.6273, 0.043], ["Si", 0.0325, 0.2307, 0.9989], ["Ge", 0.2349, 0.0186, 0.0053], ["Si", 0.0347, 0.7298, 0.0067], ["Ge", 0.268, 0.4901, 0.0024], ["Si", 0.492, 0.2699, 0.0001], ["Ge", 0.771, 0.9967, 0.0064], ["Si", 0.5233, 0.7232, 0.9958], ["Ge", 0.7327, 0.5187, 0.0006], ["Si", 0.2933, 0.4931, 0.5647], ["Si", 0.389, 0.6333, 0.6348], ["O", 0.1961, 0.2273, 0.7396], ["Mg", 0.805, 0.4662, 0.7987], ["O", 0.429, 0.771, 0.6367], ["O", 0.0002, 0.2625, 0.5262], ["O", 0.7704, 0.1574, 0.7094], ["O", 0.5839, 0.7312, 0.7166], ["Si", 0.4543, 0.391, 0.4959], ["Si", 0.4984, 0.2686, 0.6867], ["Si", 0.2547, 0.0677, 0.8131], ["O", 0.6304, 0.0477, 0.9115], ["O", 0.3681, 0.8601, 0.7176], ["O", 0.0801, 0.1887, 0.8789], ["O", 0.9619, 0.2913, 0.9602], ["O", 0.1561, 0.079, 0.5445], ["O", 0.5046, 0.5254, 0.4833], ["O", 0.5184, 0.0515, 0.4704], ["Mg", 0.1203, 0.3815, 0.718], ["Si", 0.1275, 0.6206, 0.4987], ["Si", 0.8608, 0.3525, 0.9294], ["O", 0.9115, 0.9077, 0.6652], ["Si", 0.7104, 0.6754, 0.5975], ["Si", 0.3524, 0.8514, 0.9282], ["O", 0.0024, 0.8408, 0.7389], ["O", 0.8072, 0.7329, 0.7044], ["Si", 0.8779, 0.6324, 0.5253], ["Mg", 0.1586, 0.6367, 0.9366], ["O", 0.1772, 0.6814, 0.7337], ["Si", 0.0159, 0.4895, 0.8596], ["Mg", 0.5569, 0.6525, 0.9018], ["Mg", 0.6048, 0.3238, 0.7814], ["O", 0.5953, 0.6972, 0.5686], ["Si", 0.6189, 0.4871, 0.6583], ["Si", 0.8663, 0.2462, 0.7336], ["O", 0.165, 0.0193, 0.7759], ["O", 0.1381, 0.3157, 0.6614], ["O", 0.8931, 0.3795, 0.4448], ["Si", 0.269, 0.6071, 0.7655], ["O", 0.6245, 0.6269, 0.9773], ["O", 0.6016, 0.0568, 0.7578], ["Si", 0.1911, 0.278, 0.8644], ["Mg", 0.3351, 0.3269, 0.773], ["O", 0.6806, 0.5208, 0.703], ["O", 0.2907, 0.2847, 0.8981], ["Mg", 0.653, 0.7493, 0.8208], ["Si", 0.5411, 0.4749, 0.8443], ["O", 0.0354, 0.7991, 0.822], ["O", 0.1062, 0.0206, 0.6986], ["O", 0.0101, 0.6897, 0.5164], ["O", 0.3881, 0.3673, 0.9906], ["O", 0.0834, 0.5287, 0.4627], ["O", 0.6306, 0.1012, 0.5379], ["O", 0.8957, 0.8224, 0.8898], ["Mg", 0.6024, 0.7247, 0.5084], ["O", 0.2657, 0.174, 0.6068], ["O", 0.8429, 0.9335, 0.9619], ["O", 0.4528, 0.3971, 0.8138], ["Si", 0.1459, 0.6563, 0.6843], ["O", 0.3602, 0.6119, 0.5849], ["O", 0.8342, 0.672, 0.5712], ["O", 0.9562, 0.0094, 0.8461], ["O", 0.4872, 0.3007, 0.7359], ["O", 0.5664, 0.306, 0.5048], ["O", 0.0746, 0.5979, 0.8863], ["Si", 0.5137, 0.0274, 0.5204], ["Si", 0.6564, 0.1645, 0.9392], ["O", 0.1341, 0.6277, 0.9984], ["Si", 0.279, 0.0677, 0.5726], ["O", 0.7247, 0.7877, 0.6302], ["O", 0.1332, 0.1315, 0.9854], ["O", 0.1919, 0.2199, 0.4798], ["O", 0.5126, 0.4757, 0.895], ["O", 0.5197, 0.884, 0.5285], ["Mg", 0.3894, 0.3928, 0.9261], ["O", 0.2538, 0.7653, 0.9072], ["O", 0.2252, 0.7144, 0.4804], ["O", 0.5439, 0.1282, 0.683], ["O", 0.6069, 0.6827, 0.4452], ["O", 0.382, 0.4086, 0.5383], ["O", 0.5528, 0.6212, 0.8399], ["Si", 0.6541, 0.0715, 0.7097], ["O", 0.6872, 0.1199, 0.986], ["O", 0.2541, 0.4131, 0.6032], ["O", 0.4062, 0.6392, 0.7519], ["O", 0.9486, 0.5399, 0.8188], ["O", 0.4572, 0.7604, 0.951], ["O", 0.3726, 0.2935, 0.664], ["Mg", 0.1495, 0.8289, 0.7733], ["O", 0.6033, 0.3436, 0.6615], ["O", 0.7841, 0.313, 0.7685], ["O", 0.8088, 0.8306, 0.8127], ["O", 0.9709, 0.1508, 0.7517], ["Mg", 0.3105, 0.8852, 0.6586], ["O", 0.3765, 0.3562, 0.4554], ["O", 0.1989, 0.9997, 0.854], ["O", 0.9224, 0.4093, 0.8888], ["O", 0.8833, 0.8806, 0.4523], ["Si", 0.0304, 0.8942, 0.6935], ["O", 0.7802, 0.6974, 0.4931], ["Si", 0.7811, 0.8443, 0.6715], ["O", 0.4297, 0.9306, 0.8954], ["O", 0.9422, 0.3854, 0.5952], ["O", 0.018, 0.0611, 0.4788], ["Si", 0.1079, 0.1142, 0.7391], ["O", 0.6288, 0.8101, 0.8837], ["O", 0.2501, 0.2121, 0.8212], ["Si", 0.46, 0.7702, 0.7392], ["Si", 0.07, 0.0464, 0.8751], ["Mg", 0.4465, 0.8165, 0.5786], ["Mg", 0.9876, 0.4066, 0.6499], ["O", 0.7025, 0.5475, 0.6231], ["Si", 0.6826, 0.2236, 0.5164], ["Si", 0.5721, 0.9423, 0.883], ["O", 0.9405, 0.3434, 0.707], ["O", 0.2442, 0.6909, 0.8056], ["Si", 0.2548, 0.2961, 0.6338], ["O", 0.5887, 0.9956, 0.8361], ["O", 0.2351, 0.4681, 0.759], ["Si", 0.9185, 0.8675, 0.8419], ["O", 0.3886, 0.0344, 0.7986], ["O", 0.485, 0.5412, 0.6536], ["O", 0.748, 0.6272, 0.7717], ["O", 0.2758, 0.5158, 0.9488], ["O", 0.7492, 0.192, 0.4731], ["O", 0.1259, 0.8009, 0.6691], ["Si", 0.7011, 0.6491, 0.7245], ["O", 0.0491, 0.9781, 0.9193], ["O", 0.2982, 0.9369, 0.9636], ["Si", 0.0891, 0.1584, 0.5085], ["O", 0.3769, 0.8783, 0.4463], ["O", 0.7612, 0.2476, 0.9194], ["O", 0.0124, 0.772, 0.9579], ["O", 0.7724, 0.2926, 0.5471], ["O", 0.7947, 0.4614, 0.9543], ["O", 0.6899, 0.9418, 0.6913], ["O", 0.6696, 0.4158, 0.8308], ["O", 0.2677, 0.6159, 0.6615], ["O", 0.5355, 0.244, 0.9511], ["Si", 0.9052, 0.3575, 0.5492], ["Mg", 0.9067, 0.7247, 0.7746], ["Si", 0.9458, 0.8802, 0.9323], ["O", 0.0488, 0.553, 0.6816], ["Si", 0.5237, 0.9836, 0.7917], ["O", 0.3066, 0.9429, 0.5977], ["O", 0.1265, 0.3983, 0.8473], ["O", 0.1861, 0.5426, 0.536], ["Mg", 0.1632, 0.7208, 0.856], ["O", 0.8877, 0.4868, 0.5231], ["O", 0.5195, 0.8383, 0.7821], ["O", 0.394, 0.0864, 0.5412]]}, "structure_after_r2scan": {"lattice_angstrom": [[11.106, 0.0, 0.0], [0.0, 11.106, 0.0], [0.0, 0.0, 32.183]], "sites_fractional": [["Si", 0.9692, 0.9825, 0.4352], ["Ge", 0.2614, 0.2548, 0.4315], ["Si", 0.9908, 0.4646, 0.4256], ["Ge", 0.257, 0.7648, 0.4287], ["Si", 0.4691, 0.9687, 0.4288], ["Ge", 0.7728, 0.2692, 0.4252], ["Si", 0.5295, 0.5528, 0.431], ["Ge", 0.7752, 0.7564, 0.4344], ["Si", 0.1269, 0.3629, 0.3849], ["Ge", 0.3789, 0.1191, 0.3873], ["Si", 0.1125, 0.8813, 0.391], ["Ge", 0.3731, 0.6234, 0.3875], ["Si", 0.6217, 0.3898, 0.3914], ["Ge", 0.8778, 0.1186, 0.3862], ["Si", 0.6266, 0.8681, 0.3924], ["Ge", 0.8866, 0.6201, 0.3891], ["Si", 0.0022, 0.2428, 0.3435], ["Ge", 0.2423, 0.9994, 0.3454], ["Si", 0.0036, 0.7508, 0.3458], ["Ge", 0.2461, 0.4978, 0.3444], ["Si", 0.5041, 0.2543, 0.347], ["Ge", 0.7408, 0.9966, 0.3454], ["Si", 0.5039, 0.75, 0.3457], ["Ge", 0.7487, 0.5032, 0.3453], ["Si", 0.1223, 0.125, 0.302], ["Ge", 0.3778, 0.375, 0.302], ["Si", 0.1223, 0.625, 0.302], ["Ge", 0.3778, 0.875, 0.302], ["Si", 0.6223, 0.125, 0.302], ["Ge", 0.8778, 0.375, 0.302], ["Si", 0.6223, 0.625, 0.302], ["Ge", 0.8778, 0.875, 0.302], ["Si", 0.0027, 0.0, 0.2588], ["Ge", 0.2472, 0.25, 0.2588], ["Si", 0.0027, 0.5, 0.2588], ["Ge", 0.2472, 0.75, 0.2588], ["Si", 0.5027, 0.0, 0.2588], ["Ge", 0.7472, 0.25, 0.2588], ["Si", 0.5027, 0.5, 0.2588], ["Ge", 0.7472, 0.75, 0.2588], ["Si", 0.1223, 0.375, 0.2157], ["Ge", 0.3778, 0.125, 0.2157], ["Si", 0.1223, 0.875, 0.2157], ["Ge", 0.3778, 0.625, 0.2157], ["Si", 0.6223, 0.375, 0.2157], ["Ge", 0.8778, 0.125, 0.2157], ["Si", 0.6223, 0.875, 0.2157], ["Ge", 0.8778, 0.625, 0.2157], ["Si", 0.0027, 0.25, 0.1725], ["Ge", 0.2472, 0.0, 0.1725], ["Si", 0.0027, 0.75, 0.1725], ["Ge", 0.2472, 0.5, 0.1725], ["Si", 0.5027, 0.25, 0.1725], ["Ge", 0.7472, 0.0, 0.1725], ["Si", 0.5027, 0.75, 0.1725], ["Ge", 0.7472, 0.5, 0.1725], ["Si", 0.1223, 0.125, 0.1294], ["Ge", 0.3778, 0.375, 0.1294], ["Si", 0.1223, 0.625, 0.1294], ["Ge", 0.3778, 0.875, 0.1294], ["Si", 0.6223, 0.125, 0.1294], ["Ge", 0.8778, 0.375, 0.1294], ["Si", 0.6223, 0.625, 0.1294], ["Ge", 0.8778, 0.875, 0.1294], ["Si", 0.0015, 0.0024, 0.089], ["Ge", 0.2488, 0.2488, 0.0856], ["Si", 0.9999, 0.4994, 0.085], ["Ge", 0.2505, 0.75, 0.0862], ["Si", 0.5028, 0.9977, 0.0847], ["Ge", 0.7496, 0.2493, 0.0851], ["Si", 0.5034, 0.5006, 0.0865], ["Ge", 0.7436, 0.7502, 0.086], ["Si", 0.1215, 0.3727, 0.0422], ["Ge", 0.3831, 0.1258, 0.0414], ["Si", 0.1179, 0.879, 0.0471], ["Ge", 0.3813, 0.6246, 0.0425], ["Si", 0.6193, 0.3735, 0.0426], ["Ge", 0.8909, 0.1282, 0.0441], ["Si", 0.6162, 0.8667, 0.0401], ["Ge", 0.8716, 0.6273, 0.0422], ["Si", 0.0254, 0.2328, 0.998], ["Ge", 0.224, 0.0204, 0.0047], ["Si", 0.026, 0.731, 0.0066], ["Ge", 0.2585, 0.4905, 0.0015], ["Si", 0.4821, 0.272, 0.9991], ["Ge", 0.7601, 0.9947, 0.0066], ["Si", 0.5139, 0.7234, 0.9952], ["Ge", 0.7225, 0.5196, 0.9997], ["Si", 0.2796, 0.4853, 0.5629], ["Si", 0.3699, 0.6257, 0.6341], ["O", 0.171, 0.2175, 0.7373], ["Mg", 0.785, 0.4601, 0.7978], ["O", 0.4146, 0.7619, 0.6355], ["O", 0.9957, 0.257, 0.5225], ["O", 0.7448, 0.1473, 0.7086], ["O", 0.5644, 0.7283, 0.7188], ["Si", 0.4498, 0.3874, 0.4938], ["Si", 0.4778, 0.2602, 0.6858], ["Si", 0.2296, 0.0641, 0.8118], ["O", 0.6171, 0.0498, 0.9085], ["O", 0.3459, 0.8511, 0.716], ["O", 0.0579, 0.1878, 0.8774], ["O", 0.9551, 0.2957, 0.9591], ["O", 0.1486, 0.0715, 0.542], ["O", 0.5056, 0.5199, 0.4808], ["O", 0.5044, 0.0452, 0.4698], ["Mg", 0.0984, 0.3714, 0.715], ["Si", 0.1163, 0.6135, 0.4974], ["Si", 0.849, 0.3521, 0.9293], ["O", 0.8883, 0.8997, 0.6633], ["Si", 0.6928, 0.6622, 0.5949], ["Si", 0.3379, 0.8507, 0.9279], ["O", 0.9764, 0.8266, 0.7381], ["O", 0.7813, 0.7215, 0.6984], ["Si", 0.8643, 0.6213, 0.5226], ["Mg", 0.144, 0.6355, 0.9357], ["O", 0.1544, 0.6722, 0.7317], ["Si", 0.9973, 0.4895, 0.8585], ["Mg", 0.5362, 0.6511, 0.9006], ["Mg", 0.5827, 0.3235, 0.7798], ["O", 0.5788, 0.6804, 0.5651], ["Si", 0.5975, 0.4797, 0.6584], ["Si", 0.8416, 0.2372, 0.7319], ["O", 0.139, 0.0125, 0.7753], ["O", 0.1186, 0.3068, 0.6581], ["O", 0.8877, 0.3734, 0.4419], ["Si", 0.2454, 0.5979, 0.7636], ["O", 0.6134, 0.627, 0.9758], ["O", 0.5763, 0.0387, 0.7545], ["Si", 0.1681, 0.2768, 0.8622], ["Mg", 0.313, 0.3199, 0.7715], ["O", 0.6542, 0.5148, 0.7033], ["O", 0.2696, 0.2872, 0.8951], ["Mg", 0.6305, 0.7505, 0.8205], ["Si", 0.5191, 0.4731, 0.8428], ["O", 0.0165, 0.796, 0.822], ["O", 0.0781, 0.0102, 0.6985], ["O", 0.9954, 0.6806, 0.5132], ["O", 0.3766, 0.3667, 0.9886], ["O", 0.0788, 0.5191, 0.4612], ["O", 0.6227, 0.0909, 0.5356], ["O", 0.8788, 0.8181, 0.8899], ["Mg", 0.5887, 0.7122, 0.505], ["O", 0.2522, 0.1604, 0.6066], ["O", 0.823, 0.9288, 0.9608], ["O", 0.4303, 0.3962, 0.8119], ["Si", 0.1228, 0.6475, 0.6825], ["O", 0.3443, 0.6031, 0.5841], ["O", 0.817, 0.6549, 0.5686], ["O", 0.935, 0.0065, 0.8457], ["O", 0.4661, 0.2909, 0.7351], ["O", 0.5585, 0.3003, 0.5053], ["O", 0.06, 0.5959, 0.8848], ["Si", 0.5039, 0.0177, 0.5197], ["Si", 0.6445, 0.162, 0.9386], ["O", 0.1256, 0.63, 0.9973], ["Si", 0.268, 0.0566, 0.5717], ["O", 0.7055, 0.7808, 0.6248], ["O", 0.1254, 0.1342, 0.9831], ["O", 0.1927, 0.2137, 0.4787], ["O", 0.4917, 0.4744, 0.8933], ["O", 0.509, 0.8736, 0.5267], ["Mg", 0.3711, 0.3893, 0.9248], ["O", 0.2424, 0.7626, 0.9059], ["O", 0.2147, 0.7071, 0.4791], ["O", 0.52, 0.1195, 0.6809], ["O", 0.5948, 0.6817, 0.44], ["O", 0.3696, 0.4106, 0.5339], ["O", 0.5323, 0.6193, 0.838], ["Si", 0.6295, 0.06, 0.7071], ["O", 0.6727, 0.1139, 0.9849], ["O", 0.2434, 0.3974, 0.5996], ["O", 0.3824, 0.6301, 0.7497], ["O", 0.9276, 0.5416, 0.8178], ["O", 0.4442, 0.7612, 0.9507], ["O", 0.352, 0.2868, 0.6635], ["Mg", 0.1255, 0.821, 0.7715], ["O", 0.5832, 0.3357, 0.661], ["O", 0.7618, 0.3092, 0.7661], ["O", 0.7897, 0.824, 0.8132], ["O", 0.9451, 0.1433, 0.7511], ["Mg", 0.292, 0.8742, 0.6567], ["O", 0.3767, 0.3511, 0.4523], ["O", 0.177, 0.9979, 0.8533], ["O", 0.9043, 0.4089, 0.8873], ["O", 0.8808, 0.8756, 0.4502], ["Si", 0.004, 0.8826, 0.693], ["O", 0.7681, 0.6877, 0.4901], ["Si", 0.7576, 0.8355, 0.6674], ["O", 0.4127, 0.933, 0.8953], ["O", 0.9343, 0.3808, 0.5913], ["O", 0.0163, 0.0581, 0.4749], ["Si", 0.0815, 0.1054, 0.7382], ["O", 0.6082, 0.8098, 0.882], ["O", 0.2248, 0.2089, 0.819], ["Si", 0.4363, 0.7625, 0.7391], ["Si", 0.0485, 0.045, 0.8748], ["Mg", 0.4353, 0.805, 0.5771], ["Mg", 0.9669, 0.3953, 0.6473], ["O", 0.6822, 0.5385, 0.6228], ["Si", 0.6736, 0.2139, 0.5144], ["Si", 0.554, 0.9434, 0.8817], ["O", 0.917, 0.3295, 0.7035], ["O", 0.2193, 0.6815, 0.8036], ["Si", 0.2376, 0.2851, 0.632], ["O", 0.5645, 0.9934, 0.834], ["O", 0.2123, 0.4588, 0.7563], ["Si", 0.8989, 0.8644, 0.8421], ["O", 0.363, 0.0326, 0.7961], ["O", 0.4629, 0.5315, 0.6532], ["O", 0.734, 0.6215, 0.7698], ["O", 0.2605, 0.5135, 0.9474], ["O", 0.737, 0.1853, 0.4702], ["O", 0.1003, 0.7913, 0.6678], ["Si", 0.6815, 0.6441, 0.7237], ["O", 0.0284, 0.9782, 0.919], ["O", 0.2796, 0.9354, 0.9623], ["Si", 0.0857, 0.1527, 0.5058], ["O", 0.3681, 0.8724, 0.4441], ["O", 0.7521, 0.2447, 0.9201], ["O", 0.9991, 0.7715, 0.9577], ["O", 0.7678, 0.2791, 0.5445], ["O", 0.7827, 0.4626, 0.9529], ["O", 0.6647, 0.9339, 0.6858], ["O", 0.6473, 0.4133, 0.8291], ["O", 0.2456, 0.6116, 0.6591], ["O", 0.5245, 0.2433, 0.9501], ["Si", 0.8979, 0.3487, 0.5457], ["Mg", 0.8925, 0.7076, 0.7799], ["Si", 0.9283, 0.8774, 0.9323], ["O", 0.0291, 0.541, 0.6793], ["Si", 0.4966, 0.9768, 0.7903], ["O", 0.2919, 0.9299, 0.5957], ["O", 0.1032, 0.396, 0.844], ["O", 0.17, 0.5376, 0.5359], ["Mg", 0.1491, 0.7204, 0.8552], ["O", 0.8757, 0.476, 0.5187], ["O", 0.4873, 0.8308, 0.7832], ["O", 0.3863, 0.0768, 0.5418]]}, "definitions": "The barrier for holes is the channel's valence edge less the insulator's, and that for electrons is the insulator's conduction edge less the channel's. By our own rule, the glass's valence edge passes over one filled level for every 20 anions, which in oxides usually puts it 0.2 to 0.7 eV under the highest, and with nitrogen can put it further. Its conduction edge passes over up to as many empty levels that are spread over fewer than ten atoms.", "run_times": ["r²SCAN and HSE06 on the channel's crystal in our DFT code (8 atoms): 40 s on 16 vCPUs (AMD EPYC).", "melt, quench and vibrations of the glass with PET-MAD, 6 runs (119 atoms): 2,478 to 2,575 s each on 4 vCPUs (AMD EPYC).", "r²SCAN relaxation of the glass in our DFT code, 6 runs (119 atoms): 84 to 289 s each on 16 vCPUs (AMD EPYC).", "levels of the glass in our DFT code, once with HSE06 and twice with dielectric-dependent PBE0, 6 runs (119 atoms): 257 to 471 s each on 16 vCPUs (AMD EPYC, Intel Xeon).", "melt and quench of the insulator on the channel with PET-MAD, 10 runs (239 atoms): 712 to 1,628 s each on 16 vCPUs (AMD EPYC, Intel Xeon).", "r²SCAN relaxation of the stack in our DFT code, 10 runs (239 atoms): 138 to 617 s each on 16 vCPUs (AMD EPYC, Intel Xeon)."]}